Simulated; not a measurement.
{"formula": "LaMg2NbN4", "space_group": "Pmn2_1", "property": "dielectric response", "method": {"name": "r²SCAN perturbation theory, at 0 K", "program": "dft", "known_error": "In our tests against measurements, in r²SCAN, electronic permittivities over 5, in transition metals' compounds, were typically 16% too high (12 crystals), and static ones under 20 in those compounds were 13% off (10, mostly measured at room temperature)."}, "notes": ["The indices and the reflectance, at normal incidence, hold well below the gap and above the vibrations, and the polarisability is by Clausius and Mossotti's relation. A single permittivity is a mean over directions, and the single index and the reflectance follow from the mean electronic permittivity. The principal indices are listed lowest first, and the birefringence is their spread.", "Tensors have x along a and y in the plane of a and b, and a Born tensor is that of the atom at its site's listed position, with a row for each direction of the field. An element's sites are numbered in the structure's order.", "The listed frequencies are harmonic, at Γ and transverse, with each degenerate set given once. Stability away from Γ wasn't calculated.", "The static permittivity is for a cell that keeps its shape, so it leaves out any part from a piezoelectric strain.", "The remaining notes are on the crystal's structure and ground state.", "The gap in r²SCAN is typically 20 to 30% too narrow, by our tests."], "caution": "Some of these results are doubtful; see the notes after them.", "structure": {"cell": {"a": 7.4, "b": 5.938, "c": 5.465}, "sites": [["La", "2a", 0, 0.1776, 0], ["Mg", "4b", 0.2493, 0.3316, 0.4846], ["Nb", "2a", 0, 0.8056, 0.4797], ["N", "2a", 0, 0.1352, 0.5322], ["N", "2a", 0, 0.786, 0.1245], ["N", "4b", 0.2162, 0.6608, 0.6055]], "relaxed_in": "r²SCAN", "starting_structure": "a calculated one from the Alexandria database"}, "values": {"static_permittivity": 13.7, "electronic_permittivity": 5.67, "ionic_permittivity": 8.0, "refractive_index": 2.38, "principal_refractive_indices": [2.302, 2.381, 2.459], "birefringence": 0.157, "reflectance_below_the_gap": 0.167, "electronic_polarisability_Å3_per_formula_unit": 17.5, "static_permittivity_tensor": [[14.0, 0, 0], [0, 11.6, 0], [0, 0, 15.5]], "electronic_permittivity_tensor": [[6.05, 0, 0], [0, 5.3, 0], [0, 0, 5.67]], "born_charges_e": [{"site": "La", "mean": 4.07, "tensor": [[4.89, 0, 0], [0, 3.45, -0.11], [0, -0.58, 3.86]]}, {"site": "Mg", "mean": 2.06, "tensor": [[1.86, -0.14, -0.14], [0.08, 2.26, 0.16], [0.28, -0.18, 2.05]]}, {"site": "Nb", "mean": 3.49, "tensor": [[3.98, 0, 0], [0, 2.87, -0.39], [0, -0.17, 3.62]]}, {"site": "N1", "mean": -2.72, "tensor": [[-1.72, 0, 0], [0, -3.48, -0.4], [0, -0.42, -2.95]]}, {"site": "N2", "mean": -2.79, "tensor": [[-1.67, 0, 0], [0, -2.36, 0.13], [0, 0.34, -4.33]]}, {"site": "N3", "mean": -3.09, "tensor": [[-4.6, 0.55, -0.52], [0.49, -2.5, 0.35], [-0.69, 0.35, -2.15]]}], "infrared_active_frequencies_cm-1": [100, 106, 153, 160, 173, 177, 187, 251, 270, 284, 292, 308, 311, 315, 327, 340, 345, 374, 384, 407, 410, 413, 472, 473, 498, 499, 512, 514, 606, 626, 639, 642, 681, 797, 816], "permittivity_that_each_adds": [0.06, 0.0, 1.2, 0.43, 0.39, 0.19, 0.19, 0.0, 0.11, 0.01, 0.46, 0.02, 0.04, 0.07, 0.28, 0.08, 0.67, 0.07, 0.0, 0.02, 0.19, 0.33, 0.18, 0.4, 0.6, 0.1, 0.12, 0.02, 0.01, 0.58, 0.89, 0.18, 0.09, 0.0, 0.01], "other_optical_frequencies_cm-1": [87, 190, 218, 252, 308, 373, 390, 481, 500, 686], "highest_polar_longitudinal_frequency_cm-1": 823}, "ground_state": {"method": "r²SCAN", "program": "dft", "energy_above_hull_meV_per_atom": 10, "magnetic_order": "none"}, "notes_on_the_results": {"notes": ["The k-mesh may be coarse for the vibrations. It wasn't refined further, since a small error in their forces would change the static permittivity by under 4%.", "Of the 8.00 that the ions add to the mean permittivity, 1.20 comes from the vibration at 153 cm⁻¹ (kinetic energy 49% La, 29% Nb and 15% N), 0.89 from that at 639 cm⁻¹ (85% N and 15% Nb) and 0.67 from that at 345 cm⁻¹ (71% N and 24% Mg). The polar vibrations' mean frequency, weighted by what each adds and taken over inverse squares, is 253 cm⁻¹.", "The lowest optical vibration's kinetic energy is 74% La, 14% Nb and 12% N, and the highest one's 97% N."]}, "run_times": {"this_property": ["r²SCAN DFPT Γ-point phonons, permittivity and Born charges with their ground state (16 atoms, 36 k-points, further k-points of its own for the field's response): 41 s on 16 vCPUs (Intel Xeon)."]}}